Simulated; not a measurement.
{"property": "core-level binding energies and their shifts (XPS)", "surface": "bare Rh(111)", "species": "What this step leaves on the surface.", "step": "Dissociative adsorption, on bare Rh(111): O₂ dissociates at its O–O bond", "equation": "O₂ → O* + O*", "notation": "A star marks what is bound to the surface.", "molecules": ["O₂, oxygen"], "structure_from": "r²SCAN+rVV10 in our DFT code relaxed it, after a search with a learned potential. In that functional the step's energy is -4.45 eV, where a negative one is downhill. That doesn't show that the step occurs, and the product may have lower forms.", "series": ["Core levels after a step on several surfaces: O₂ dissociates at its O–O bond, changing the surface"], "slab": "The slab was cut from the bulk crystal, with 4 atomic layers. The lowest 2 are held at the bulk's places. Here its cell has 64 Rh and 2 O in all, on 0.99 nm², which makes 1.01 of the added species per nm².", "definition": "A binding energy is the energy that takes one electron out of that atom's core shell, with the other electrons relaxed and the nuclei held, as in the main line of an X-ray photoelectron spectrum (XPS). It counts from the Fermi level. For a shift from a gas, the clean face's work function is added. A shift is this line less the other, so that a positive one is a higher binding energy. Its initial-state part is the change in the depth of the shell's Kohn–Sham level without a hole, and its final-state part is the rest, which is negative where the hole is better screened. Satellites, multiplets and vibrations are left out.", "method": "Plane-wave PAW DFT in VASP 6.6.1, in r²SCAN, RPBE and PBEsol, all on that one structure, with a cutoff of 450 eV, real-space projectors, Gaussian smearing of 0.15 eV, a Γ-centred 3×3 mesh, and the Coulomb kernel cut off across the vacuum. The PAW files are Rh and O. Each energy is the difference of two self-consistent total energies, with and without the hole (ΔSCF). The hole is spherical and has no spin, and the rest of the core is frozen. The runs have no spin. The electron goes to the Fermi level. Our own classical correction, for a charge and its mirror image with the calculated dipole, takes out the repulsion of the hole's periodic images. Charges are Bader's, from critic2, and count the hole's own. They're only a rough guide to a shift, since a hole makes its atom's basin swell, and the border between two atoms of one element moves easily. So a species' gain of Bader electrons overstates what the hole draws from the slab, most of all where its atom is bonded to the surface. A bond here is a distance within about 0.4 Å of the sum of two covalent radii.", "scale": "The calculation gives only differences, so each functional is made to match one measured line of each element, which no shift depends on: O 1s at 539.9 eV in H2O gas (as given by Ozaki et al., 2016); Rh 3d5/2 at 307.2 eV from the Fermi level in rhodium (as given by the X-Ray Data Booklet).", "known_errors": "Our lab check was on faces of metals, clean and with atoms or small molecules. r²SCAN missed 19 measured shifts of the substrate's own top atoms by 0.07 eV on average, or 20% of their mean size (RPBE by 0.06 eV and PBEsol by 0.06 eV), and by 0.1 at most, and had the right sign in 15 of the 15 of 0.2 eV or more. It missed 34 binding energies by 0.20 eV on average, or 0.05% (RPBE by 0.26 eV and PBEsol by 0.27 eV), and by 0.7 at most. In a change of those from one species or surface to another it missed by 0.29 eV, or 23% of the changes' mean size. That met our own marks. On the molecules by which we chose the PAW files, r²SCAN's shifts differed on average from those of all-electron PySCF, whose whole core relaxes, by 0.03 eV for O (2%; 8 molecules; 0.05 eV in the final-state part alone). No all-electron calculation has tested the frozen core of Rh. In tests on Al, Cu or Ru, a line moved by 0.02 eV on average and 0.07 at most with the holes twice as far apart, at the same coverage (6 holes, in PBEsol); by 0.01 eV on average and 0.02 at most with a finer k-mesh (6 holes, in PBEsol); by 0.04 eV on average and 0.14 at most with a cutoff of 600 eV and exact projectors (6 holes, in r²SCAN). At the top of a tall species the holes' distance moved one by 0.11 eV. No thicker slab of a metal was tested. No shift of a surface species from a free molecule was checked against measurements, and such a one also has the error of the face's vacuum level. The lines are for this coverage, and include the field of the species in the other cells. In three PBEsol tests outside metals, a quarter of the coverage moved a line by 0.14 to 0.37 eV, or 14 to 27% of the species' change to the vacuum level. A line also depends on its structure: bonds 0.02 Å shorter moved one molecule's Hf 4f by 0.22 eV.", "substrate": {"about": "Its own lines are of a hole in a supercell of 64 atoms of the bulk crystal, at the slab's calculated lattice. The scales' crystals have lattices of their own, so even a pure metal's line can differ a little from the one that sets its scale.", "binding_energy_eV": {"Rh 3d5/2": {"r²SCAN": 307.22, "RPBE": 307.22, "PBEsol": 307.22}}, "clean_face's_work_function_eV": {"r²SCAN": 5.14, "RPBE": 4.97, "PBEsol": 5.29}, "work_function_with_the_species_in_r²SCAN_eV": 5.44}, "lines": [{"line": "O 1s", "atom": "O1", "which_is": "O, bonded to 3 Rh of the surface", "atoms_like_it_with_itself": 2, "bond_lengths_ang": {"surface Rh": [1.98, 1.98, 1.98]}, "height_over_the_clean_face's_outermost_heavy_atom_ang": 1.3, "binding_energy_eV": {"r²SCAN": 529.77, "RPBE": 529.92, "PBEsol": 530.15}, "shifts": [{"from": "free H2O's O bonded to 2 H", "eV": {"r²SCAN": -5.0, "RPBE": -5.01, "PBEsol": -4.47}, "initial-state_part_in_r²SCAN_eV": 1.77, "final-state_part_in_r²SCAN_eV": -6.77}], "in_r²SCAN": {"bader_charge_without_and_with_the_hole_e": [-0.75, -0.61], "species'_gain_of_bader_electrons_with_the_hole": 0.87, "range_of_the_like_atoms'_initial-state_shifts_from_this_one_eV": [0.0, 0.05], "correction_for_the_hole's_images_already_included_eV": 0.0}}, {"line": "Rh 3d5/2", "atom": "Rh2", "which_is": "surface Rh bonded to 9 Rh, and to O of the species", "atoms_like_it_with_itself": 6, "bond_lengths_ang": {"Rh": "2.61 to 2.74", "species O": [1.98]}, "height_over_the_clean_face's_outermost_heavy_atom_ang": 0.1, "binding_energy_eV": {"r²SCAN": 307.16, "RPBE": 307.13, "PBEsol": 307.13}, "shifts": [{"from": "the substrate's own line", "eV": {"r²SCAN": -0.06, "RPBE": -0.09, "PBEsol": -0.09}, "initial-state_part_in_r²SCAN_eV": -0.15, "final-state_part_in_r²SCAN_eV": 0.09}], "in_r²SCAN": {"bader_charge_without_and_with_the_hole_e": [0.2, 0.06], "range_of_the_like_atoms'_initial-state_shifts_from_this_one_eV": [-0.12, 0.01], "correction_for_the_hole's_images_already_included_eV": 0.0}}], "agreement_of_the_functionals": {"shifts_whose_sign_they_agree_on": 1, "shifts_whose_sign_they_disagree_on": 0, "other_shifts_within_0.1_eV_of_zero_in_one_or_more": 1, "their_mean_span": "0.29 eV, or 11% of the shifts' mean size"}, "clean_face's_top_atoms'_binding_energies_in_r²SCAN_eV": ["Rh bonded to 9 Rh, 0.0 Å deep: 306.79", "Rh bonded to 12 Rh, 2.2 Å deep: 307.41"], "structure": {"about": "In Å, with z along the outward normal. The atoms with lines are numbered, and the rest of the species and the slab's nearest atoms follow.", "cell_ang": [[10.714, 0.0, 0.0], [-5.357, 9.279, 0.0], [0.0, 0.0, 18.0]], "atoms": ["O1 0.00 0.00 0.00", "Rh2 1.36 5.43 -1.20", "O 0.00 4.67 0.02", "Rh 0.00 3.12 -1.22", "Rh 0.00 -1.57 -1.20", "Rh -1.36 0.79 -1.21", "Rh -1.36 5.43 -1.20", "Rh 1.36 0.79 -1.21", "Rh 2.63 7.70 -1.29", "Rh 4.01 5.42 -1.29", "Rh 2.67 6.18 -3.43", "Rh 0.00 7.79 -1.29", "Rh 2.72 3.06 -1.29", "Rh 0.00 6.18 -3.45", "Rh 1.34 3.86 -3.45", "Rh -2.63 7.70 -1.29", "Rh -2.72 3.06 -1.29"]}, "run_times": ["the ground state of a slab in VASP, in PBEsol and then RPBE and then r²SCAN (66 atoms): 1,717 s on 16 vCPUs (AMD EPYC).", "a core hole of a slab in VASP, in PBEsol and then RPBE and then r²SCAN, 2 runs (66 atoms): 1,914 to 2,399 s each on 16 vCPUs (AMD EPYC, Intel Xeon)."]}